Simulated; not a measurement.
{"formula": "MnNi14Zn", "space_group": "Amm2", "property": "magnetic ground state among collinear orders", "method": {"name": "r²SCAN", "program": "dft", "known_error": "On metals of V to Ni other than oxides and halides in our tests, it told rightly whether a magnet has a net moment or is an antiferromagnet in 82 of 96, made strong magnets' net moments 14% too large on average, and gave moments to 13 of 22 that have no magnetic order. Its competing phases and elements may have used any of our builds. Put on one zero, their energies agreed within 0.13 meV per atom in nine of ten, but about one magnetic run in fifty ended in another state."}, "notes": ["The moments are spins alone, and a site's is that within a sphere whose radius is about 0.4 of its atom's shortest bond.", "A label such as Ni1 counts that element's sites, in the structure's order.", "Moments that are too large can reverse the polarisation's sign, as they do in iron.", "In our tests r²SCAN made most magnetic metals' net moments too large, a few by over half. A weak moment can be several times too large, and even a large one may not be real."], "caution": "Some of these results are doubtful; see the notes after them.", "values": {"magnetic_order": "ferromagnetic", "kind_of_order_is_decided_in_this_method": true, "net_moment_μB_per_formula_unit": 13.04, "magnetisation_T": 0.88, "site_moments_μB": {"Mn": 3.53, "Ni1": 0.81, "Ni2": 0.79, "Ni3": 0.75, "Ni4": 0.77, "Ni5": 0.65, "Ni6": 0.78, "Ni7": 0.72, "Zn": -0.03}, "spin_polarisation_at_fermi_level_percent": -68, "list_of_orders": [{"order": "parallel spins", "energy_meV_per_magnetic_atom": 0}, {"order": "spins opposed in none of the Mn–Mn pairs at 4.96 Å and half at 8.13 Å", "energy_meV_per_magnetic_atom": 12.0}, {"order": "spins opposed in none of the Mn–Mn pairs at 4.96 Å and all at 8.13 Å", "energy_meV_per_magnetic_atom": 25}, {"order": "parallel spins on Mn with Ni1, Ni2, Ni3, Ni4, Ni6 and Ni7 opposed", "energy_meV_per_magnetic_atom": 43}, {"order": "spins opposed in all of the Mn–Mn pairs at 4.96 Å and none at 8.13 Å", "energy_meV_per_magnetic_atom": 58}]}, "structure": {"cell": {"a": 8.121, "b": 4.981, "c": 8.571}, "sites": [["Mn", "2a", 0, 0, 0], ["Ni", "2b", 0.5, 0, 0.1664], ["Ni", "2b", 0.5, 0, 0.6657], ["Ni", "4c", 0.2503, 0, 0.3324], ["Ni", "4c", 0.2519, 0, 0.8327], ["Ni", "4d", 0, 0.2502, 0.7491], ["Ni", "4e", 0.5, 0.2505, 0.9143], ["Ni", "8f", 0.2541, 0.2494, 0.0835], ["Zn", "2a", 0, 0, 0.5014]], "relaxed_in": "r²SCAN", "starting_structure": "a calculated one from the Alexandria database"}, "ground_state": {"method": "r²SCAN", "program": "dft", "energy_above_hull_meV_per_atom": 46}, "notes_on_the_results": {"notes": ["By their coarse meshes of k-points, the list's energies can be several meV off.", "The polarisation is averaged over about 0.1 eV, and is negative since it favours the minority spin.", "This is the lowest state found from eight collinear starts. The list's distances and energies, per Mn or Ni atom, are from rougher runs with fewer k-points, on the structure relaxed from parallel spins. With the two compared states relaxed and with the full k-points, the best other state of short period (spins opposed in none of the pairs at 4.96 Å and all at 8.13 Å) lies 24 meV per Mn or Ni atom higher. An order that turns over less often, as with two layers up and two down, or unevenly, as with one spin in four, lies closer to parallel spins, at +11.5 meV per Mn or Ni atom with the full k-points, but isn't counted as the best other state. The list leaves out further states, from +52 up."]}}